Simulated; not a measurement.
{"formula": "CaPtRhO6", "space_group": "P-31c", "property": "plasma frequency and Fermi velocity", "method": {"name": "r²SCAN", "program": "The DFT code and BoltzTraP2 26.3.1", "known_error": "In our tests on 28 metals, its plasma frequencies missed the measured ones by 13% in the median and were mostly too high, most of all in the magnets Fe and FeSn, at 1.7 and 2.6 times the measured."}, "notes": ["BoltzTraP2 interpolated the bands from 767 irreducible k-points. The sums over the Fermi surface are at 300 K, without spin–orbit coupling. The plasma frequency is Drude's, unscreened. All electrons are taken to have one mean free path λ, which isn't calculated. Correlations that make electrons heavier are left out.", "These are the figures of the magnetic order that is given, and can change much with that order.", "The remaining notes are on the crystal's structure and ground state.", "Without a U, r²SCAN can turn an insulating oxide or halide with moments into a metal.", "The magnetic orders were compared without spin–orbit coupling, which is strong on Rh, and can change which is lowest.", "r²SCAN can give a metal moments that are too large, or that the real one lacks, and can choose the wrong order."], "caution": "Some of these results are doubtful; see the notes after them.", "values": {"plasma_frequency_eV": 0.74, "rms_fermi_velocity_1e5_m_per_s": 1.53, "resistivity_times_mean_free_path_1e-16_ohm_m2": 145, "lowest_plasma_frequency_eV": 0.71, "highest_plasma_frequency_eV": 0.8, "resistivity_times_mean_free_path_along_best_axis_1e-16_ohm_m2": 115, "resistivity_times_mean_free_path_along_worst_axis_1e-16_ohm_m2": 167, "spin_polarisation_of_current_percent": -100}, "structure": {"cell": {"a": 5.18, "c": 9.889}, "sites": [["Ca", "2b", 0, 0, 0], ["Pt", "2c", "1/3", "2/3", 0.25], ["Rh", "2d", "2/3", "1/3", 0.25], ["O", "12i", 0.004, 0.368, 0.6428]], "relaxed_in": "r²SCAN", "starting_structure": "a calculated one from the Alexandria database"}, "ground_state": {"method": "r²SCAN", "program": "dft", "energy_above_hull_meV_per_atom": 80, "magnetic_order": "ferromagnetic", "kind_of_order_is_decided_in_this_method": false}, "notes_on_the_results": {"notes": ["The plasma frequency is 0.71 eV in the ab plane and 0.80 along c, with a root mean square of 0.74.", "The resistivity times λ is 167 × 10⁻¹⁶ Ω m² in the ab plane and 115 along c, with a harmonic mean of 145.", "The mean plasma frequency is 0.01 eV for the majority spin and 0.74 eV for the minority spin, which add in squares. In these sums the two spins have 0.00 and 0.11 states per eV and atom. With one relaxation time, the current's spin polarisation is 100%, in favour of the minority spin.", "In this method it has few carriers, whose number rests on a slight overlap of the bands, so these figures are only rough.", "The remaining notes are on the crystal's structure and ground state.", "The magnetic order is undecided, since the lowest states are too close to rank with confidence.", "The gap depends on the order: in r²SCAN and on the same k-points, another state, with opposed spins and no net moment, has a gap of 0.22 eV.", "The Rh ions lie on a symmetry axis and, by a rough count from the net moment, may have their d level partly filled, and no run started from a Jahn–Teller distortion that alternates from ion to ion. So r²SCAN could have missed a gap that needs such a distortion, or an order of the orbitals or charges."]}, "run_times": {"this_property": ["r²SCAN single point with band energies, 8 runs (18 atoms, 500 k-points, spin-polarised): from 21 s (bands at 50 k-points) to 55 s (bands at 320 k-points) on 16 vCPUs (AMD EPYC), summing to 4.9 min.", "BoltzTraP2, band interpolation and Boltzmann transport, 4 runs (18 atoms, 12 bands): from 5 s (50 irreducible k-points) to 11 s (767 irreducible k-points) on 4 vCPUs (AMD EPYC), summing to 26 s.", "Together these used 80 vCPU-minutes."]}}